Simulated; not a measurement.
{"formula": "BaZrO3", "space_group": "Pm-3m", "property": "the electronic and static permittivities, Born charges and optical vibrations at Γ", "method": {"name": "the dielectric response, starting from the crystal as relaxed in r²SCANh", "program": "our DFT code", "run_in": "r²SCANh", "as_run": ["Our DFT code calculated the response to a field and the vibrations at Γ by perturbation theory in r²SCANh, for the relaxed crystal."], "by_quantity": ["birefringence: r²SCANh, of the electrons alone, at long wavelengths; in size", "refractive index: r²SCANh, of the electrons alone, at long wavelengths"], "in_general": "Perturbation theory gives the electronic permittivity and, except in most magnets, the Born charges. Where it can't take the ground state's functional, another stands in. Harmonic vibrations give the ions' part. Against measurements, r²SCAN's electronic permittivity was typically 5% off (HSE06's 2%), at worst 31% high or 66% low, and the top frequency 3%. Across 120 crystals, r²SCAN's static permittivity was typically 4% off below 20, and 21% above. Our DFT code gives the electrons' response and force constants. A repeat uses VASP. Our own scripts take slopes where runs give only forces or Berry phases, impose symmetry and sum rules, find the modes, and apply Gonze and Lee's formulas."}, "notes": ["Our DFT code calculated the response to a field and the vibrations at Γ by perturbation theory in r²SCANh, for the relaxed crystal."], "values": {"electronic_permittivity": 4.28, "static_permittivity": 49.5, "refractive_index": 2.069, "birefringence": 0, "lowest_optical_vibration_at_Γ_in_cm⁻¹": 108, "highest_vibration_at_Γ_without_the_longitudinal_shift_in_cm⁻¹": 501, "highest_vibration_at_Γ_with_the_longitudinal_shift_in_cm⁻¹": 700}, "structure": {"cell": {"a": 4.196}, "sites": [["Ba", "1a", 0, 0, 0], ["Zr", "1b", 0.5, 0.5, 0.5], ["O", "3c", 0, 0.5, 0.5]], "relaxed_in": "r²SCANh", "starting_structure": "a measured one from the Crystallography Open Database"}, "notes_on_the_results": {"notes": ["Electronic permittivity ε∞, with the ions held: 4.28. Well below the gap and above the vibrations, the mean gives a refractive index of 2.069.", "Born charges in e, as means over directions: Ba +2.70, Zr +5.94, O −2.88 (principal values −4.66, −1.99 and −1.99).", "Static permittivity, with the ions free and the cell held: 49.5. Of the 45.2 that the ions add to the mean, 25.0 comes from the vibration at 108 cm⁻¹ (kinetic energy 45% Ba, 42% O and 13% Zr) and 18.3 from that at 205 cm⁻¹ (53% Zr and 42% O). The polar vibrations' mean frequency, weighted by what each adds and taken over inverse squares, is 132 cm⁻¹.", "Optical vibrations at Γ, without the longitudinal shift, in cm⁻¹: 108* (×3), 205* (×3), 205 (×3), 501* (×3). Those marked * are infrared-active. The lowest one's kinetic energy is 45% Ba, 42% O and 13% Zr, and the highest one's 99% O. With the field that a long polar wave brings, the highest frequency in any direction is 700 cm⁻¹, and that vibration's kinetic energy is 86% O and 13% Zr."]}, "run_times": {"this_calculation": ["Our DFT code, r²SCANh DFPT Γ-point phonons with their ground state (5 atoms, 128 k-points): 78 s on 16 vCPUs (Intel Xeon).", "Our DFT code, r²SCANh single point (5 atoms, 32 k-points): 4 s on 16 vCPUs (Intel Xeon).", "Our DFT code, r²SCANh DFPT permittivity and Born charges with their ground state, 2 runs (5 atoms): 34 s (32 k-points) and 47 s (128 k-points) on 16 vCPUs (Intel Xeon).", "Together these used 43 vCPU-minutes."]}}